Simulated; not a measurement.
{"formula": "Ca2Ni6P3", "space_group": "P-62m", "property": "optical response and colour of a metal", "method": {"name": "r²SCAN", "program": "dft", "known_error": "In our tests on 21 metals, its reflectance near 633 nm missed the measured one by 4 percentage points in the median, but by 19 to 28 in copper, TiN and AuAl₂, and in an earlier test by 38 in VN."}, "notes": ["The spectrum is that of independent particles, without local fields or spin–orbit coupling. The free electrons' damping isn't calculated, but taken as 0.1 eV. The transitions between bands are smeared by 0.1 eV, and their lifetimes, which would smooth peaks and dips, are left out.", "A reflectance is a flat surface's at normal incidence, and the colour is that of its mirror reflection in daylight. They and ε are means over polarisations. The film is free-standing and has that mean ε, and the sunlight is AM1.5G. The sphere is far smaller than the wavelength, and a value for a range is a mean over photon energy. The dip is the lowest clear local minimum from 390 to 750 nm, and its place is only rough.", "The lowest plasmon is taken as the first energy at which ε₁ rises through zero with an ε₂ under 2, or under 5 if that zero is sharp. The strongest peak of energy loss can lie far higher. Over 8 eV ε₁ often grazes zero, so the plasmon can be many eV wide, and another zero could have counted. Its energy hasn't been tested against measurement."], "values": {"unscreened_plasma_energy_of_free_electrons_eV": 2.79, "least_unscreened_plasma_energy_over_polarisations_eV": 2.73, "polarisation_of_plasmon_and_onset": "none, as they are those of the mean ε", "lowest_plasmon_eV": 16.66, "interband_onset_eV": null, "reflectance_percent": {"450 nm": 60, "550 nm": 56, "633 nm": 58, "650 nm": 59}, "permittivity_at_633_nm": {"ε1": -4.4, "ε2": 20}, "dip_in_reflectance": {"wavelength_nm": 550, "reflectance_percent": 56}, "interband_ε2": {"0.5 eV": 58, "0.75 eV": 39, "1 eV": 38, "1.25 eV": 32, "1.5 eV": 29, "2 eV": 19, "3 eV": 6.8, "5 eV": 5.8}, "plasmonic_quality_−ε1/ε2_at_633_nm": 0.22, "colour_CIELAB": {"L*": 81, "a*": -1, "b*": -1, "C*": 2}, "sunlight_absorbed_by_an_opaque_piece_percent": 41, "daylight_through_a_10_nm_film_percent": 24, "width_of_hyperbolic_range_eV": 0.0, "absorption_of_a_small_sphere_in_water_um2_per_um3": {"400 to 700 nm": 22, "700 to 1350 nm": 4.7}, "mean_interband_ε2_from_800_to_2500_nm": 37}, "structure": {"cell": {"a": 6.766, "c": 3.88}, "sites": [["Ca", "2c", "1/3", "2/3", 0], ["Ni", "3f", 0.2008, 0, 0], ["Ni", "3g", 0.7051, 0, 0.5], ["P", "3g", 0.3609, 0, 0.5]], "relaxed_in": "r²SCAN", "starting_structure": "a calculated one from the Alexandria database"}, "ground_state": {"method": "r²SCAN", "program": "dft", "energy_above_hull_meV_per_atom": 53, "magnetic_order": "none"}, "notes_on_the_results": {"notes": ["The free electrons' plasma energy is 2.79 eV (2.7 across c and 2.9 along c). The mean ε₁ first rises through zero at 0.33 eV, but with an ε₂ of 76 that is too damped to count as a plasmon. The lowest zero that is sharp, or has little loss, is the plasmon at 16.66 eV.", "Up to 8 eV, the mean ε₂ of the transitions between bands has local peaks of 60 at 0.4 eV and 6.0 at 5.5 eV. It is already over 1 at 0.3 eV, the lowest energy that is looked at, so no onset is given. A clear window, in which it stays under 1 just above the plasmon, is looked for only where the plasmon lies under 5 eV.", "At 633 nm, depending on the polarisation, it reflects 57% across c and 61% along c, a contrast of 3 points by the unrounded values.", "Between 0.5 and 5 eV, a small sphere of it in water absorbs with its most prominent peak at 3.68 eV, where its cross-section for each volume is 60 μm² per μm³ and ε is −2.0 + 6.1i for the polarisation that absorbs most. The sphere's plasmon needs ε₁ near −3.5 and a small ε₂.", "From 3.71 eV to 4.21 eV, ε₁ is negative for one polarisation and positive for another, and that is the widest of several such stretches. But to count as hyperbolic it has to be larger in size than ε₂ in both, and no such range is 0.05 eV wide. Within that stretch it comes nearest at 3.82 eV, where ε is −1.6 + 5.4i across c and 0.91 + 2.9i along c."]}, "run_times": {"this_property": ["r²SCAN single point with independent-particle optics (11 atoms, 539 k-points, 161 bands, k·p interpolation between the k-points): 2.1 min on 4 vCPUs (AMD EPYC)."]}}